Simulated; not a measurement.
{"formula": "Ag2MgGeS4", "space_group": "I-4", "property": "second-order optical susceptibility", "method": {"name": "r²SCAN perturbation theory to third order, for the electrons at low frequency with the ions held", "program": "The DFT code, with our own scripts for the figures over directions", "known_error": "In our tests on 17 crystals with gaps over 1.5 eV in r²SCAN, a main entry was typically 15% from the one measured with infrared light and at worst 3 times it, in NaNO₂, and small entries were far rougher."}, "notes": ["The response has local fields but no excitons, and keeps r²SCAN's own gap, which is about 1.7 eV on its k-mesh, though a mesh can miss the band edges.", "d is half of χ⁽²⁾, in Voigt's notation with x, y and z along a, b and c. Symmetry, and Kleinman's at low frequency, gives the entries that aren't listed, and all change sign in the inverted crystal.", "A powder's d is Kurtz and Perry's root mean square over orientations, which ignores phase matching. The largest d is a size, without its sign.", "Miller's ratio is the powder's d over the cube of the mean linear susceptibility.", "The remaining notes are on the crystal's structure and ground state.", "r²SCAN puts Cu's and Ag's filled d levels too high, so such a compound's gap is typically 0.6 to 1.1 eV too narrow, and can close."], "caution": "Some of these results are doubtful; see the notes after them.", "structure": {"cell": {"a": 5.756, "c": 10.804}, "sites": [["Ag", "2a", 0, 0, 0], ["Ag", "2c", 0, 0.5, 0.25], ["Mg", "2b", 0, 0, 0.5], ["Ge", "2d", 0, 0.5, 0.75], ["S", "8g", 0.217, 0.269, 0.6314]], "relaxed_in": "r²SCAN", "starting_structure": "a calculated one, made by putting other elements into a structure from the Materials Project or the Crystallography Open Database and relaxing it with the learned potential PET-OMat"}, "values": {"powder_d_pm_per_V": 9.19, "largest_d_with_pump_and_harmonic_polarised_alike_pm_per_V": 12.6, "light_polarised_for_that_d": "at θ = 55° from z and φ = −34° from x", "d_pm_per_V": {"d14": 10.1, "d31": -4.05}, "refractive_indices_for_light_polarised": {"across c": 2.411, "along c": 2.353}, "miller_ratio_pm_per_V": 0.087}, "ground_state": {"method": "r²SCAN", "program": "dft", "energy_above_hull_meV_per_atom": 3, "magnetic_order": "none"}, "notes_on_the_results": {"notes": ["The k-points, the basis and the real-space grids leave an error of up to about 21% of the largest entry of χ⁽²⁾. That is the program's own bound, whose part from the k-points was 2 to 25 times the true error in our tests."]}, "run_times": {"this_property": ["r²SCAN DFPT Raman tensors and χ⁽²⁾ with their ground state, 2 runs (8 atoms, 6×6×6 k-mesh for the field's response in a reduced basis): 4.2 min (4×4×4 k-mesh) and 5.6 min (6×6×6 k-mesh) on 16 vCPUs (AMD EPYC)."]}}